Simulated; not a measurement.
{"formula": "Na4SnSe4", "space_group": "P-42_1c", "property": "effective masses", "method": {"name": "r²SCAN+rVV10 without spin–orbit coupling or phonons, as the bare bands' conductivity masses, averaged over each edge's carriers at 300 K", "program": "The DFT code and BoltzTraP2 26.3.1", "known_error": "In our tests against HSE06 with spin–orbit coupling, r²SCAN's mean masses were 8% off for the electrons of 12 semiconductors and 13% off for the holes of nine, which were mostly too light."}, "notes": ["A carrier's mass is the harmonic mean over directions.", "The distance to the next band is the least at one k-point, among the states within 0.1 eV of the edge.", "Spin–orbit coupling on its heavy atoms can change the masses markedly.", "Spin–orbit coupling splits a degenerate valence top, and can make the holes' density-of-states mass lighter.", "The remaining notes are on the crystal's structure and ground state.", "The gap in r²SCAN+rVV10 is typically 20 to 30% too narrow, by our tests."], "values": {"electron_mass_mₑ": 0.31, "electron_masses_by_direction_mₑ": {"in the ab plane": 0.3, "along c": 0.32}, "electron_density_of_states_mass_mₑ": 0.29, "effective_density_of_conduction_states_at_300_K_per_cm3": 4e+18, "conduction_bottom_at": "Γ", "distance_to_the_next_conduction_band_eV": 0.18, "hole_mass_mₑ": 1.1, "hole_masses_by_direction_mₑ": {"in the ab plane": 0.97, "along c": 1.5}, "hole_density_of_states_mass_mₑ": 2.0, "effective_density_of_valence_states_at_300_K_per_cm3": 6.9e+19, "valence_top_at": "Γ", "distance_to_the_next_valence_band_eV": 0.0}, "structure": {"cell": {"a": 8.089, "c": 7.264}, "sites": [["Na", "8e", 0.0917, 0.3042, 0.4713], ["Sn", "2a", 0, 0, 0], ["Se", "8e", 0.0983, 0.7565, 0.8083]], "relaxed_in": "r²SCAN+rVV10", "starting_structure": "a calculated one from the Materials Project"}, "ground_state": {"method": "r²SCAN+rVV10", "program": "dft", "energy_above_hull_meV_per_atom": 0, "magnetic_order": "none"}, "notes_on_the_results": {"notes": ["Two bands meet at the valence top."]}, "run_times": {"this_property": ["r²SCAN+rVV10 single point with band energies, 6 runs (18 atoms, 24 k-points): from 16 s (bands at 20 k-points) to 60 s (bands at 320 k-points) on 16 vCPUs (AMD EPYC), summing to 4.2 min.", "BoltzTraP2, band interpolation and Boltzmann transport (18 atoms, 6 bands, 315 irreducible k-points): 5 s on 4 vCPUs (Intel Xeon).", "Together these used 67 vCPU-minutes."]}}